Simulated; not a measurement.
{"formula": "BaPbO3", "space_group": "I4/mcm", "property": "Bader charges", "method": {"name": "r²SCAN, with Bader's analysis of the density", "program": "our DFT code", "known_error": "In our tests on over 100 crystals, our DFT code's and VASP's mean charges of an element differed by 0.01 e in the median, and by about 0.3 e at most, in perchlorates, where our DFT code's match a calculation with all the electrons."}, "notes": ["A Bader charge is not an oxidation state: in a salt it's usually smaller, and in an alloy it also counts how the atoms share the space.", "Our own script averages the atoms' charges, and gives any maximum of the density on a bond between two like atoms of a non-metal or metalloid to those atoms.", "The values leave out spin–orbit coupling."], "caution": "The crystal's structure or ground state is in some doubt; see the notes after the results.", "structure": {"cell": {"a": 6.017, "c": 8.707}, "sites": [["Ba", "4b", 0, 0.5, 0.25], ["Pb", "4c", 0, 0, 0], ["O", "4a", 0, 0, 0.25], ["O", "8h", 0.2022, 0.7022, 0]], "relaxed_in": "r²SCAN", "starting_structure": "a calculated one from the Materials Project"}, "values": {"mean_charges_e": {"Ba": 1.6, "Pb": 2.12, "O": -1.24}, "mean_basin_volumes_Å3": {"Ba": 23.2, "Pb": 13.3, "O": 14.1}}, "ground_state": {"method": "r²SCAN", "program": "our DFT code", "energy_above_hull_meV_per_atom": 0, "magnetic_order": "none"}, "notes_on_the_results": {"notes": ["The remaining notes are on the crystal's structure and ground state.", "In r²SCAN, a gap as narrow as this crystal's is often half the real one, or less."]}, "run_times": {"this_property": ["Our DFT code, r²SCAN single point with Bader charges (10 atoms, 6×6×6 k-mesh): 9 s on 4 vCPUs (AMD EPYC)."]}}